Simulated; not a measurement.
{"formula": "SbI3", "space_group": "R-3", "property": "infrared spectrum", "method": {"name": "r²SCAN+rVV10, from the harmonic vibrations at Γ and the Born charges, with the response to a field in r²SCAN", "program": "dft", "known_error": "In our tests of r²SCAN on 200 measured infrared and Raman lines of 41 crystals, half of the frequencies were within 1.6% and nine in ten within 7%, soft ones worst, but no intensity was compared with a measurement."}, "notes": ["By symmetry, the optical modes are 4Ag + 4Eg, seen in Raman spectra alone; and 3Au + 3Eu, seen in infrared spectra alone.", "Only a few kinds of bond are examined in naming a mode's motion, so it may also stretch others.", "The lines are at their harmonic, transverse frequencies. Stability away from Γ wasn't calculated. Intensities are areas, averaged over directions and for a mole of the formula as it's written. A relative one has the largest as 100, and is null where symmetry forbids the line. Brackets give the direction of the field that is absorbed. Only the main shares of the kinetic energy are given.", "The values leave out spin–orbit coupling.", "The remaining notes are on the crystal's structure and ground state.", "The gap of a halide in r²SCAN+rVV10 is typically 25 to 35% too narrow, by our tests.", "With spin–orbit coupling a gap in r²SCAN+rVV10 is usually too narrow, so it needn't be nearer the real one than the gap without."], "structure": {"cell": {"a": 7.424, "c": 20.703}, "sites": [["Sb", "6c", 0, 0, 0.1683], ["I", "18f", 0.0058, 0.3366, 0.919]], "relaxed_in": "r²SCAN+rVV10", "starting_structure": "a measured one from the Crystallography Open Database"}, "values": {"infrared_active_lines": 6, "strongest_line_cm-1": 83, "its_intensity_km_per_mol": 496, "total_intensity_km_per_mol": 842, "highest_polar_longitudinal_frequency_cm-1": 180, "lines": [{"frequency_cm-1": 38, "symmetry": "Eg", "relative_intensity": null, "raman_active": true, "kinetic_energy": "I 100%"}, {"frequency_cm-1": 41, "symmetry": "Ag", "relative_intensity": null, "raman_active": true, "kinetic_energy": "Sb 99%", "motion": "stretches Sb–I"}, {"frequency_cm-1": 44, "symmetry": "Au (∥ c)", "relative_intensity": 0, "raman_active": false, "kinetic_energy": "I 95%"}, {"frequency_cm-1": 55, "symmetry": "Ag", "relative_intensity": null, "raman_active": true, "kinetic_energy": "I 100%"}, {"frequency_cm-1": 56, "symmetry": "Eu (⊥ c)", "relative_intensity": 0, "raman_active": false, "kinetic_energy": "I 94%"}, {"frequency_cm-1": 57, "symmetry": "Ag", "relative_intensity": null, "raman_active": true, "kinetic_energy": "I 100%"}, {"frequency_cm-1": 66, "symmetry": "Eg", "relative_intensity": null, "raman_active": true, "kinetic_energy": "I 76%, Sb 24%"}, {"frequency_cm-1": 83, "symmetry": "Eu (⊥ c)", "relative_intensity": 100, "raman_active": false, "kinetic_energy": "I 59%, Sb 41%", "motion": "stretches Sb–I"}, {"frequency_cm-1": 96, "symmetry": "Eg", "relative_intensity": null, "raman_active": true, "kinetic_energy": "I 98%"}, {"frequency_cm-1": 106, "symmetry": "Au (∥ c)", "relative_intensity": 0, "raman_active": false, "kinetic_energy": "I 99%"}, {"frequency_cm-1": 111, "symmetry": "Eu (⊥ c)", "relative_intensity": 52, "raman_active": false, "kinetic_energy": "I 71%, Sb 29%", "motion": "stretches Sb–I"}, {"frequency_cm-1": 113, "symmetry": "Ag", "relative_intensity": null, "raman_active": true, "kinetic_energy": "I 99%"}, {"frequency_cm-1": 137, "symmetry": "Eg", "relative_intensity": null, "raman_active": true, "kinetic_energy": "Sb 73%, I 27%", "motion": "stretches Sb–I"}, {"frequency_cm-1": 166, "symmetry": "Au (∥ c)", "relative_intensity": 17, "raman_active": false, "kinetic_energy": "Sb 70%, I 30%", "motion": "stretches Sb–I"}]}, "ground_state": {"method": "r²SCAN+rVV10", "program": "dft", "energy_above_hull_meV_per_atom": 0, "magnetic_order": "none"}, "notes_on_the_results": {"notes": ["The Born charges, as means over directions and each element's atoms, are 4.72 for Sb and −1.57 for I. A line's dipole needn't follow from the mean Born charges, since their principal values run from 2.73 to 5.72 for Sb and from −2.95 to −0.20 for I."]}, "run_times": {"this_property": ["r²SCAN+rVV10 finite-difference Γ-point phonons with their ground state (8 atoms, 4×4×4 k-mesh): 45 s on 16 vCPUs (AMD EPYC).", "r²SCAN DFPT permittivity and Born charges with their ground state (8 atoms, 4×4×4 k-mesh, further k-points of its own for the field's response): 14 s on 16 vCPUs (AMD EPYC).", "Together these used 16 vCPU-minutes."]}}